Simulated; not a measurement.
{"material": "amorphous SiO₂/largely crystalline HfO₂ with an oxide layer of 75% Sn and 25% Ce", "family": "dipole layers between amorphous silica and largely crystalline hafnia", "design": {"dopant": "Sn", "codopant": "Ce", "share": 25}, "added_cations_1e14_per_cm2": {"Ce": 1.81, "Sn": 5.44}, "method": "Learned potentials made this structure. NEP89 quenched the two films, and PET-MAD relaxed them, and then, with every mass set to 25 u, melted the middle of the stack at 5000 K, held it at 3200 K for 4.5 ps, cooled it to 1400 K in 9 ps and then to 100 K, and relaxed it. r²SCAN at 500 eV (PAW, Γ point, dipole correction) then relaxed it for up to 12 steps, towards 0.12 eV/Å. Atoms tagged 0 stayed where the potentials put them, and those tagged 2 moved as one body. The undoped stacks' and crystalline oxides' values were calculated beforehand in the DFT code, with the same PAW files. A threshold shift is the vacuum step of a blank, which is the same stack with a layer of HfO₂, less this stack's.", "check_against_measurements": "This method missed its check: for six elements, differences between mean shifts were 0.32 V off, where 0.25 was allowed and predicting no change gives 0.44. That supports a large change's direction, and not its size. The other quantities are unchecked. No measured shift was compared for Ce. No measured shift was compared for Sn.", "limits": "There is no silicon channel, gate metal or fixed charge, and the layer was put at the interface by hand. The potentials have no explicit long-range electrostatics. PET-MAD's energies favour large dipoles more than r²SCAN's do, so it probably exaggerates differences between layers. The slab's free faces can set its gap. The melt's height is fixed by an assumed volume for each oxide, which the added thickness mostly repeats.", "note": "This is one small glass. Its step scatters from glass to glass by 0.6 to 1.2 V, depending on the layer, so only the mean of many is a prediction. A state's shares are as the DFT code divides it among the atoms, and another division would give other shares.", "zero_of_the_shifts": "The blank only adds HfO₂ to HfO₂, which should shift nothing, yet its vacuum step lies 0.26 ± 0.05 V from that of the stack with no layer, for an unknown cause. So the zero of these shifts is unsure by about that much, and those from the blank were mostly more negative than the measured ones. This layer's mean shift is negative from the blank and positive from the stack with no layer, so the calculation doesn't show which way it moves a threshold.", "threshold_shift_of_all_cells_V": {"mean": -0.17, "standard_error": 0.061, "cells": 120, "mean_from_the_stack_with_no_layer": 0.108}, "r2SCAN": {"vacuum_step_hafnia_less_silica_eV": -0.834, "slab_gap_eV": 1.411, "highest_filled_state_shares": {"O": 0.95, "Si": 0.0, "Hf": 0.05, "Sn": 0.0, "Ce": 0.0}, "lowest_empty_state_shares": {"O": 0.03, "Si": 0.0, "Hf": 0.0, "Sn": 0.0, "Ce": 0.97}, "threshold_shift_V": -0.554, "largest_force_left_eV_per_angstrom": 0.084, "dopants": {"Ce": {"effective_coordination_number": 3.94, "oxygen_bond_angstrom": 2.154, "share_of_its_oxygens_on_Si": 0.38, "share_of_its_oxygens_on_Hf": 0.38}, "Sn": {"effective_coordination_number": 4.63, "oxygen_bond_angstrom": 2.002, "share_of_its_oxygens_on_Si": 0.46, "share_of_its_oxygens_on_Hf": 0.38}}, "Si_O_Si_bridges": 39, "oxygens_on_one_Si": 18, "O_O_bonds": 0}, "structure_from_the_learned_potentials": {"cell_angstrom": [10.5, 10.5, 29.0], "elements": "O O O Si O O Si Si O O O O O O Si O O Si Si O O O Si O O Si Si Si Si O O O Si Si O O O O O O O O O Si O Si O O O O O O Si Si Si O Si O Si O Si O O Si O Si Si O O O O O O O Hf O O O Hf O O O Hf O O O O Hf Hf Hf O Hf Hf Hf O Hf Hf O Hf O Hf Hf O O O Hf Hf O O O O O Hf O O O Hf O O O Hf Hf O Hf O Hf Hf O O O O O O O O O Hf O O O O O O O O O O Sn O O O O Sn Sn O Ce O Sn Ce O O O O Sn O O Sn O", "tags": "001010111011001110000110000011110101011110001100110011000111111100001100212122211211121222112121112111212212211112122212222121111112221122221212111111111111111111111111", "positions_angstrom": [[1.993, 1.491, 8.633], [4.124, 2.274, 7.236], [1.91, 6.028, 12.196], [9.264, 4.665, 5.711], [8.775, 8.833, 9.919], [5.684, 2.677, 5.204], [4.518, 9.939, 9.244], [0.643, 5.871, 11.183], [5.196, 8.672, 9.988], [8.797, 4.752, 7.266], [7.854, 0.719, 10.029], [0.928, 5.829, 9.569], [2.145, 7.383, 7.696], [10.11, 0.345, 8.388], [2.053, 6.05, 13.832], [8.904, 9.128, 12.53], [3.555, 3.514, 9.503], [0.971, 0.713, 7.625], [4.201, 2.12, 5.63], [4.209, 0.537, 5.268], [8.827, 8.846, 5.721], [9.604, 3.139, 18.205], [8.674, 10.24, 9.021], [0.707, 1.694, 6.342], [6.186, 9.282, 5.701], [2.077, 8.446, 6.463], [9.853, 7.606, 6.031], [4.667, 9.713, 6.089], [6.957, 5.46, 18.258], [8.06, 10.323, 14.718], [0.678, 6.442, 14.52], [5.531, 5.377, 11.376], [0.854, 7.152, 8.66], [6.999, 5.525, 12.106], [7.365, 2.613, 7.335], [0.115, 4.382, 11.425], [4.688, 10.034, 7.677], [5.2, 0.835, 9.723], [9.972, 6.95, 11.494], [1.015, 8.308, 9.828], [9.757, 2.092, 11.35], [10.065, 7.369, 7.657], [2.804, 2.816, 5.057], [7.881, 3.848, 8.253], [1.81, 2.123, 12.371], [0.462, 1.28, 12.036], [1.689, 9.894, 7.068], [1.978, 3.761, 7.334], [8.104, 4.463, 11.588], [5.826, 8.349, 14.046], [3.549, 8.567, 5.788], [7.71, 10.076, 7.724], [6.418, 0.922, 10.8], [9.305, 3.585, 10.945], [2.926, 2.761, 8.203], [8.186, 3.61, 5.038], [1.425, 3.113, 5.949], [2.962, 9.957, 9.619], [9.371, 10.026, 13.77], [6.268, 2.486, 11.251], [1.949, 9.332, 10.69], [6.726, 5.223, 13.65], [7.524, 2.767, 15.408], [8.781, 8.026, 11.342], [9.304, 6.249, 5.295], [7.235, 2.443, 5.713], [7.643, 9.903, 6.114], [7.726, 0.898, 5.422], [6.572, 4.579, 8.827], [8.928, 3.425, 9.396], [0.268, 4.088, 5.378], [0.856, 7.983, 5.48], [8.293, 4.824, 23.909], [9.396, 8.411, 20.212], [1.748, 3.071, 23.533], [9.463, 4.825, 20.386], [8.29, 1.324, 23.905], [0.277, 10.072, 22.148], [9.663, 8.321, 22.434], [10.489, 9.289, 14.692], [5.581, 8.272, 16.644], [0.275, 3.073, 22.146], [5.29, 8.157, 18.652], [7.15, 1.46, 19.939], [6.281, 0.781, 16.839], [3.0, 10.079, 21.95], [3.836, 4.696, 20.175], [1.749, 10.072, 23.535], [1.749, 6.57, 23.529], [7.0, 6.572, 23.537], [4.333, 1.382, 20.343], [3.098, 2.863, 19.687], [4.415, 8.324, 22.432], [2.559, 9.827, 19.768], [3.043, 8.324, 23.901], [8.392, 10.132, 19.844], [2.859, 6.496, 19.753], [6.607, 9.548, 19.216], [6.996, 3.071, 23.534], [9.639, 1.336, 20.303], [8.393, 3.165, 19.835], [4.434, 1.296, 16.083], [0.6, 1.323, 23.961], [8.452, 6.793, 14.901], [3.044, 4.821, 23.9], [9.663, 1.322, 22.434], [0.282, 1.473, 18.543], [5.852, 8.326, 23.962], [5.525, 3.071, 22.144], [1.64, 8.389, 16.213], [3.322, 6.942, 14.323], [9.714, 4.399, 15.629], [3.574, 8.013, 15.982], [3.002, 6.574, 21.946], [10.226, 0.852, 13.427], [5.528, 6.574, 22.147], [4.41, 1.321, 22.434], [0.602, 4.825, 23.959], [3.514, 10.035, 15.61], [8.251, 10.072, 21.95], [6.998, 10.072, 23.534], [9.661, 4.822, 22.434], [8.294, 8.322, 23.907], [5.61, 0.911, 18.86], [0.602, 8.319, 23.96], [10.044, 6.58, 19.437], [1.358, 10.418, 15.955], [10.354, 1.282, 16.276], [1.411, 10.362, 17.933], [8.895, 0.455, 18.086], [5.928, 6.385, 19.077], [8.25, 6.572, 21.951], [0.278, 6.571, 22.14], [5.851, 4.822, 23.958], [8.689, 8.633, 16.745], [4.105, 9.981, 18.42], [4.414, 4.822, 22.43], [5.849, 1.321, 23.96], [2.996, 3.068, 21.946], [3.042, 1.324, 23.909], [1.727, 2.949, 18.161], [8.247, 3.076, 21.95], [1.529, 8.101, 19.79], [5.53, 10.073, 22.141], [8.401, 6.148, 18.436], [6.609, 5.436, 16.662], [3.544, 7.138, 17.864], [7.793, 4.745, 15.235], [0.876, 10.463, 11.213], [0.182, 6.506, 17.427], [1.77, 1.229, 20.013], [4.611, 2.319, 14.41], [7.202, 8.306, 15.467], [5.356, 3.83, 10.156], [2.863, 8.78, 11.904], [5.062, 8.449, 12.113], [1.289, 5.417, 19.306], [10.176, 7.561, 15.82], [0.686, 4.417, 16.958], [7.422, 7.11, 11.684], [6.881, 3.961, 18.879], [2.32, 4.539, 14.466], [4.095, 8.27, 20.317], [2.762, 2.728, 13.943], [2.327, 1.757, 15.61], [6.151, 10.347, 11.97], [8.3, 1.205, 16.286], [4.279, 2.234, 17.906]]}, "structure_after_r2SCAN": {"cell_angstrom": [10.5, 10.5, 29.0], "elements": "O O O Si O O Si Si O O O O O O Si O O Si Si O O O Si O O Si Si Si Si O O O Si Si O O O O O O O O O Si O Si O O O O O O Si Si Si O Si O Si O Si O O Si O Si Si O O O O O O O Hf O O O Hf O O O Hf O O O O Hf Hf Hf O Hf Hf Hf O Hf Hf O Hf O Hf Hf O O O Hf Hf O O O O O Hf O O O Hf O O O Hf Hf O Hf O Hf Hf O O O O O O O O O Hf O O O O O O O O O O Sn O O O O Sn Sn O Ce O Sn Ce O O O O Sn O O Sn O", "tags": "001010111011001110000110000011110101011110001100110011000111111100001100212122211211121222112121112111212212211112122212222121111112221122221212111111111111111111111111", "positions_angstrom": [[1.993, 1.491, 8.633], [4.124, 2.274, 7.236], [1.866, 6.0, 12.179], [9.264, 4.665, 5.711], [8.744, 8.817, 9.918], [5.684, 2.677, 5.204], [4.498, 9.923, 9.244], [0.616, 5.831, 11.15], [5.168, 8.651, 9.988], [8.797, 4.752, 7.266], [7.846, 0.704, 10.022], [0.937, 5.816, 9.544], [2.145, 7.383, 7.696], [10.11, 0.345, 8.388], [1.894, 6.004, 13.825], [8.89, 9.062, 12.542], [3.558, 3.508, 9.503], [0.971, 0.713, 7.625], [4.201, 2.12, 5.63], [4.209, 0.537, 5.268], [8.827, 8.846, 5.721], [9.4, 2.921, 18.196], [8.674, 10.228, 9.022], [0.707, 1.694, 6.342], [6.186, 9.282, 5.701], [2.077, 8.446, 6.463], [9.853, 7.606, 6.031], [4.667, 9.713, 6.089], [6.782, 5.212, 18.237], [7.982, 10.257, 14.724], [0.478, 6.473, 14.362], [5.514, 5.369, 11.345], [0.854, 7.152, 8.66], [6.966, 5.503, 12.103], [7.365, 2.613, 7.335], [0.103, 4.336, 11.38], [4.688, 10.034, 7.677], [5.182, 0.805, 9.748], [9.927, 6.897, 11.424], [1.003, 8.301, 9.827], [9.66, 2.07, 11.429], [10.065, 7.369, 7.657], [2.804, 2.816, 5.057], [7.881, 3.848, 8.253], [1.735, 2.084, 12.369], [0.387, 1.238, 12.053], [1.689, 9.894, 7.068], [1.978, 3.761, 7.334], [8.085, 4.463, 11.582], [5.772, 8.322, 14.06], [3.549, 8.567, 5.788], [7.71, 10.076, 7.724], [6.419, 0.901, 10.802], [9.268, 3.555, 10.952], [2.926, 2.761, 8.203], [8.186, 3.61, 5.038], [1.425, 3.113, 5.949], [2.942, 9.943, 9.612], [9.303, 9.957, 13.802], [6.282, 2.47, 11.238], [1.918, 9.341, 10.688], [6.641, 5.142, 13.623], [7.343, 2.647, 15.494], [8.75, 7.992, 11.333], [9.304, 6.249, 5.295], [7.235, 2.443, 5.713], [7.643, 9.903, 6.114], [7.726, 0.898, 5.422], [6.57, 4.574, 8.829], [8.912, 3.39, 9.397], [0.268, 4.088, 5.378], [0.856, 7.983, 5.48], [8.07, 4.577, 23.911], [9.18, 8.165, 20.201], [1.526, 2.825, 23.535], [9.235, 4.587, 20.376], [8.068, 1.078, 23.907], [0.055, 9.826, 22.15], [9.441, 8.075, 22.436], [10.378, 9.206, 14.753], [5.46, 8.068, 16.681], [0.053, 2.827, 22.148], [5.122, 7.899, 18.691], [6.945, 1.207, 19.922], [6.142, 0.576, 16.812], [2.778, 9.832, 21.952], [3.641, 4.468, 20.174], [1.527, 9.826, 23.537], [1.527, 6.324, 23.531], [6.778, 6.325, 23.539], [4.15, 1.141, 20.328], [2.92, 2.629, 19.705], [4.193, 8.077, 22.434], [2.376, 9.594, 19.781], [2.821, 8.078, 23.903], [8.197, 9.904, 19.842], [2.651, 6.262, 19.766], [6.439, 9.308, 19.186], [6.774, 2.825, 23.536], [9.444, 1.11, 20.312], [8.176, 2.916, 19.848], [4.351, 1.209, 16.018], [0.378, 1.076, 23.963], [8.286, 6.664, 14.996], [2.821, 4.575, 23.902], [9.441, 1.076, 22.436], [0.12, 1.264, 18.583], [5.63, 8.079, 23.964], [5.303, 2.824, 22.146], [1.512, 8.26, 16.248], [3.177, 6.836, 14.383], [9.561, 4.263, 15.523], [3.437, 7.89, 16.04], [2.779, 6.327, 21.948], [10.198, 0.756, 13.448], [5.305, 6.327, 22.149], [4.188, 1.075, 22.436], [0.38, 4.578, 23.961], [3.408, 9.931, 15.653], [8.029, 9.826, 21.952], [6.776, 9.826, 23.536], [9.439, 4.576, 22.436], [8.071, 8.076, 23.909], [5.411, 0.651, 18.831], [0.38, 8.073, 23.962], [9.838, 6.346, 19.438], [1.254, 10.307, 15.972], [10.24, 1.18, 16.318], [1.25, 10.186, 17.946], [8.737, 0.272, 18.094], [5.818, 6.154, 19.114], [8.027, 6.326, 21.953], [0.055, 6.325, 22.142], [5.629, 4.576, 23.96], [8.594, 8.524, 16.771], [3.922, 9.709, 18.44], [4.192, 4.575, 22.432], [5.627, 1.075, 23.962], [2.774, 2.821, 21.948], [2.82, 1.077, 23.911], [1.537, 2.757, 18.206], [8.025, 2.829, 21.952], [1.336, 7.886, 19.792], [5.307, 9.827, 22.143], [8.261, 5.862, 18.338], [6.374, 5.198, 16.657], [3.386, 6.911, 17.878], [7.624, 4.624, 15.245], [0.819, 10.458, 11.179], [0.056, 6.306, 17.405], [1.589, 1.008, 20.045], [4.491, 2.291, 14.356], [7.087, 8.212, 15.53], [5.357, 3.812, 10.154], [2.834, 8.81, 11.911], [5.039, 8.451, 12.115], [1.07, 5.196, 19.329], [10.063, 7.428, 15.842], [0.419, 4.166, 16.992], [7.39, 7.088, 11.702], [6.699, 3.717, 18.86], [2.068, 4.481, 14.468], [3.899, 8.016, 20.327], [2.639, 2.711, 13.949], [2.213, 1.659, 15.568], [6.162, 10.324, 11.973], [8.171, 1.085, 16.326], [4.104, 2.001, 17.872]]}, "run_times": ["melt and quench of 2 cells with the learned potential PET-MAD, 64 runs (168 atoms): 2,030 to 7,468 s each on 4 vCPUs (AMD EPYC, Intel Xeon).", "r²SCAN relaxation, 128 runs (168 atoms): 374 to 7,427 s each on 16 vCPUs (AMD EPYC, Intel Xeon).", "HSE06 single point, 3 runs (168 atoms): 549 to 1,929 s each on 16 vCPUs (AMD EPYC, Intel Xeon)."]}